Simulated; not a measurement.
{"formula": "Sr5Ag5Zn2", "space_group": "C2/m", "property": "relaxed structure and formation energy", "method": {"name": "r²SCAN", "program": "dft", "known_error": "On alloys and other crystals with few anions or none in our tests, it missed measured formation enthalpies by 0.05 eV per atom and volumes by 1.5% on average. Its competing phases and elements may have used any of our builds. Put on one zero, their energies agreed within 0.13 meV per atom in nine of ten, but about one magnetic run in fifty ended in another state."}, "notes": ["A learned potential took the relaxation's first steps, and DFT finished it. No distortion of lower symmetry was looked for, except any that an order of spins or orbitals brings, so the crystal may be unstable against one.", "The hull is built from a list of measured and predicted phases of these elements, in the same method. Most of those were relaxed by a learned potential and then loosely by DFT, which in a few left the potential's cell as it was.", "In our tests the cohesive energies of 22 transition metals missed by 0.4 eV per atom on average, and a compound carries its elements' errors in proportion.", "The states at the Fermi level are averaged over about 0.1 eV.", "A label such as Sr1 counts that element's sites, in the structure's order.", "The formation energy is relative to fcc Sr (ferromagnetic in r²SCAN, unlike the real metal; the moments lower that metal by about 8 meV per Sr atom), fcc Ag and hcp Zn.", "Our list of phases has no other structure of this formula, so none was compared."], "structure": {"cell": {"a": 16.442, "b": 4.449, "c": 12.515, "beta": 130.99}, "sites": [["Sr", "2a", 0, 0, 0], ["Sr", "4i", 0.106, 0, 0.4168], ["Sr", "4i", 0.2009, 0, 0.8254], ["Ag", "2d", 0, 0.5, 0.5], ["Ag", "4i", 0.2628, 0, 0.3305], ["Ag", "4i", 0.4466, 0, 0.1555], ["Zn", "4i", 0.3507, 0, 0.7381]], "relaxed_in": "r²SCAN", "before_relaxation": {"source": "a calculated one from the Alexandria database", "space_group": "C2/m", "cell": {"a": 16.686, "b": 4.422, "c": 12.684, "beta": 130.91}, "sites": [["Sr", "2a", 0, 0, 0], ["Sr", "4i", 0.1061, 0, 0.4162], ["Sr", "4i", 0.201, 0, 0.8258], ["Ag", "2d", 0, 0.5, 0.5], ["Ag", "4i", 0.2645, 0, 0.3314], ["Ag", "4i", 0.444, 0, 0.153], ["Zn", "4i", 0.3528, 0, 0.7408]]}}, "values": {"formation_energy_eV_per_atom": -0.236, "energy_above_hull_meV_per_atom": 47, "cohesive_energy_eV_per_atom": 2.42, "band_gap_eV": 0.0, "states_at_fermi_level_per_eV_per_atom": 0.55, "unenhanced_sommerfeld_coefficient_mJ_per_K2_per_mol_of_atoms": 1.29, "density_g_per_cm3": 5.33, "volume_Å3_per_atom": 28.79, "magnetic_order": "none", "dimensions_of_bonding": 3, "is_polar": false, "nearest_neighbours_Å": {"Ag–Zn": 2.66, "Ag–Ag": 2.98, "Sr–Ag": 3.26, "Sr–Zn": 3.28}, "neighbours": {"Sr1": "4 Zn at 3.34 Å and 6 Ag (4 at 3.43 and 2 at 3.51 Å)", "Sr2": "7 Ag at 3.26 to 3.39 Å, 3 Zn (2 at 3.32 and 1 at 3.34 Å) and 1 Sr at 3.82 Å", "Sr3": "7 Ag (5 at 3.26 to 3.41 and 2 at 3.85 Å), 1 Zn at 3.28 Å and 4 Sr (1 at 3.82, 2 at 4.17 and 1 at 4.26 Å)", "Ag1": "4 Ag (2 at 2.98 and 2 at 3.79 Å, the nearest two 180° apart) and 8 Sr (4 at 3.38 and 4 at 3.85 Å) [distorted cuboctahedron]", "Ag2": "2 Zn at 2.66 Å (114° apart), 1 Ag at 2.98 Å and 6 Sr (4 at 3.26, 1 at 3.39 and 1 at 3.51 Å)", "Ag3": "1 Zn at 2.66 Å, 7 Sr at 3.36 to 3.43 Å and 1 Ag at 3.79 Å", "Zn": "3 Ag at 2.66 Å and 6 Sr (1 at 3.28, 2 at 3.32 and 3 at 3.34 Å)"}, "lowest_mixture_of_other_formulas": [{"formula": "SrAg", "space_group": "Pnma", "share_of_atoms": 0.7, "formation_energy_eV_per_atom": -0.289, "structure_is_from": "the Materials Project"}, {"formula": "SrZn5", "space_group": "Pnma", "share_of_atoms": 0.2, "formation_energy_eV_per_atom": -0.26, "structure_is_from": "the Materials Project"}, {"formula": "SrAg2", "space_group": "Imma", "share_of_atoms": 0.1, "formation_energy_eV_per_atom": -0.287, "structure_is_from": "the Materials Project"}], "energy_above_that_mixture_meV_per_atom": 47}, "notes_on_the_results": {"notes": ["No lower state came from starting with parallel or opposed spins."]}, "run_times": {"relaxation_and_ground_state": ["The learned potential PET-MAD, first guess at the structure, which DFT may not use (12 atoms): 12 s on 4 vCPUs (Intel Xeon).", "r²SCAN single point, 2 runs (12 atoms): 10 s (108 k-points, light settings) and 16 s (30 k-points, spin-polarised) on 4 vCPUs (AMD EPYC).", "r²SCAN single point, 9 runs (12 atoms): from 10 s to 21 s (both of those: 108 k-points, spin-polarised, light settings) on 16 vCPUs (AMD EPYC), summing to 1.9 min.", "r²SCAN relaxation, 2 runs (12 atoms, 4 steps): 11 s (120 k-points) and 25 s (300 k-points) on 16 vCPUs (AMD EPYC).", "r²SCAN single point with band energies (12 atoms, 160 k-points, bands at 180 k-points): 14 s on 16 vCPUs (AMD EPYC).", "Together these used 46 vCPU-minutes."]}}